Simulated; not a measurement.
{"formula": "TiCo4Ir", "space_group": "F-43m", "property": "Mössbauer parameters", "of": {"nucleus": "193Ir"}, "method": {"name": "r²SCAN", "program": "dft", "known_error": "In our tests its isomer shifts missed 7 measured ones by 0.12 mm/s on average, of a range of 2.5, but none was in an alloy."}, "notes": ["The parameters are for atoms at rest. They are calculated with harder PAW data than usual. Velocities are for the γ ray of 73 keV.", "The hyperfine field rests on the calculated magnetic order, leaves out its orbital and dipolar parts, which can be as large, and isn't given as a value. It has hardly been tested at this nucleus, and may be several times off.", "The isomer shift is against Ir metal, from the density at the nucleus by a straight line that is fitted to the measured shifts of 7 sites. So few sites make the known error itself unsure, and five of them are complex ions, which we calculated in salts of our own choice.", "The line was fitted to shifts from −2.26 to +0.26 mm/s, so one outside that range may be further off.", "The values leave out spin–orbit coupling.", "The remaining notes are on the crystal's structure and ground state.", "r²SCAN puts the magnetic metals Cr, Fe and Co too low in energy beside many of their compounds, so one that has been made can seem unstable, most of all where that element is among its competing phases.", "r²SCAN can give a metal moments that are too large, or that the real one lacks, and can choose the wrong order."], "values": {"sites": {"Ir": {"isomer_shift_mm_per_s": 0.34, "quadrupole_splitting_mm_per_s": 0, "contact_hyperfine_field_T": null}}}, "structure": {"cell": {"a": 6.624}, "sites": [["Ti", "4a", 0, 0, 0], ["Co", "16e", 0.6251, 0.6251, 0.6251], ["Ir", "4c", 0.25, 0.25, 0.25]], "relaxed_in": "r²SCAN", "starting_structure": "a calculated one from the Alexandria database"}, "ground_state": {"method": "r²SCAN", "program": "dft", "energy_above_hull_meV_per_atom": 73, "magnetic_order": "ferrimagnetic"}, "notes_on_the_results": {"notes": ["At Ir the calculation gives a contact hyperfine field of +39.8 T, counted as positive along the crystal's net spin moment.", "By Löwdin's projections, Ir's d orbitals hold 8.10 electrons. These counts move charge from anions to cations, so they compare only between sites with like neighbours, and to about 0.03 electron."]}, "run_times": {"this_property": ["r²SCAN single point with electric field gradients (6 atoms, 5,488 k-points, spin-polarised, 800 eV cutoff): 62 s on 16 vCPUs (AMD EPYC).", "r²SCAN single point with electric field gradients (6 atoms, 14×14×14 k-mesh, spin-polarised, 800 eV cutoff): 2.1 min on 4 vCPUs (AMD EPYC).", "r²SCAN single point (6 atoms, 11×11×11 k-mesh, spin-polarised): 47 s on 4 vCPUs (AMD EPYC).", "Together these used 28 vCPU-minutes."]}}